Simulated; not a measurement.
{"formula": "CuSO4", "space_group": "Pban", "property": "relaxed structure and formation energy", "method": {"name": "r²SCAN+rVV10", "program": "dft", "known_error": "On layered crystals in our tests, it missed measured formation enthalpies by 0.08 eV per atom and volumes by 1.9% on average. Its competing phases and elements may have used any of our builds. Put on one zero, their energies agreed within 0.13 meV per atom in nine of ten, but about one magnetic run in fifty ended in another state."}, "notes": ["A learned potential took the relaxation's first steps, and DFT finished it. No distortion of lower symmetry was looked for, except any that an order of spins or orbitals brings, so the crystal may be unstable against one.", "The hull is built from a list of measured and predicted phases of these elements, in the same method. Most of those were relaxed by a learned potential and then loosely by DFT, which in a few left the potential's cell as it was.", "In our tests the cohesive energies of 22 transition metals missed by 0.4 eV per atom on average, and a compound carries its elements' errors in proportion.", "The formation energy is relative to fcc Cu, orthorhombic S₈ and O₂ molecules.", "Its gap is called direct or indirect in the zone of the magnetic cell, which is twice as large as the crystal's primitive cell and folds its bands.", "Without a U, the gap in r²SCAN+rVV10 of a compound with moments on an open d shell can be several times too narrow.", "r²SCAN+rVV10 can choose the wrong magnetic order, or give one to a crystal that really has none."], "structure": {"origin_choice": 2, "cell": {"a": 4.244, "b": 7.74, "c": 4.18}, "sites": [["Cu", "2a", 0.25, 0.25, 0], ["S", "2c", 0.75, 0.25, 0.5], ["O", "8m", 0.0477, 0.6407, 0.2938]], "relaxed_in": "r²SCAN+rVV10", "before_relaxation": {"source": "a calculated one from the Alexandria database", "space_group": "Pban", "origin_choice": 2, "cell": {"a": 4.272, "b": 8.821, "c": 4.244}, "sites": [["Cu", "2a", 0.25, 0.25, 0], ["S", "2c", 0.75, 0.25, 0.5], ["O", "8m", 0.0486, 0.6517, 0.2974]]}}, "values": {"formation_energy_eV_per_atom": -1.179, "energy_above_hull_meV_per_atom": 86, "cohesive_energy_eV_per_atom": 4.28, "band_gap_eV": 1.15, "gap_is_direct": false, "least_direct_gap_eV": 1.23, "density_g_per_cm3": 3.86, "volume_Å3_per_atom": 11.44, "magnetic_order": "antiferromagnetic", "kind_of_order_is_decided_in_this_method": true, "net_moment_μB_per_formula_unit": 0.0, "dimensions_of_bonding": 2, "is_polar": false, "nearest_neighbours_Å": {"S–O": 1.48, "Cu–O": 1.95}, "neighbours": {"Cu": "4 O at 1.95 Å [CuO₄, with angles of 99, 102 and 129°]", "S": "4 O at 1.48 Å", "O": "1 S at 1.48 Å and 1 Cu at 1.95 Å (S–O–Cu 120°)"}, "lowest_mixture_of_other_formulas": [{"formula": "CuS2O7", "space_group": "P-1", "share_of_atoms": 0.556, "formation_energy_eV_per_atom": -1.248, "structure_is_by_analogy": true}, {"formula": "Cu2O(SO4)", "space_group": "C2/m", "share_of_atoms": 0.444, "formation_energy_eV_per_atom": -1.123, "structure_is_from": "the Materials Project"}], "energy_above_that_mixture_meV_per_atom": 14}, "measured": ["Measured on CuSO4 (Pnma): cohesive energy 2385.2 kJ/mol (298 K).", "Measured on CuSO4 (Pnma): cohesive energy 2385.2 kJ/mol (298.15 K, atomisation enthalpy at 298 K).", "Measured on CuSO4 (chalcocyanite, Pnma): density 3.902 g/cm³ (synthetic, from X-ray cell).", "Measured on CuSO4 (chalcocyanite, Pnma): density 3.89 g/cm³ (calculated from the cell, X-ray cell).", "Measured on CuSO4 (chalcocyanite, Pnma): formation enthalpy -184.36 kcal/mol.", "Measured on CuSO4 (orthorhombic, Pnma): formation enthalpy -769.9 kJ/mol (298 K).", "Measured on CuSO4 (Pnma): volume 11.27 Å³/atom (100 K, diffraction).", "Measured on CuSO4 (Pnma): volume 11.36 Å³/atom (diffraction)."], "notes_on_the_results": {"notes": ["Through its 4 O, Cu shares corners with 4 S. Through its 4 O, S shares corners with 4 Cu.", "The strongest bonds, judged by their lengths, form layers, and the shortest contact between those is O–O at 2.81 Å.", "The crystal lies 86 meV per atom above another structure of this formula, a measured one (COD 9009830) in space group Pnma. That structure has a formation energy of −1.265 eV per atom and 11.1 Å³ per atom, and is listed with 24 atoms in its primitive cell. On its own mesh of k-points, that structure's gap is 1.1 eV in r²SCAN+rVV10 (a full calculation may find another magnetic order, and a gap that differs by about 1 eV)."]}, "run_times": {"relaxation_and_ground_state": ["The learned potential PET-MAD, first guess at the structure, which DFT may not use (12 atoms): 21 s on 4 vCPUs (Intel Xeon).", "r²SCAN+rVV10 single point, 5 runs (12 atoms): from 12 s (144 k-points, light settings) to 27 s (144 k-points, spin-polarised, light settings) on 4 vCPUs (Intel Xeon), summing to 92 s.", "r²SCAN+rVV10 single point, 13 runs (spin-polarised): from 7 s (24 atoms, 72 k-points, light settings) to 16 s (24 atoms, 90 k-points, light settings) on 16 vCPUs (Intel Xeon), summing to 2.3 min.", "r²SCAN+rVV10 relaxation, 4 runs (spin-polarised): from 14 s (12 atoms, 280 k-points, 2 steps) to 32 s (24 atoms, 160 k-points, 4 steps) on 16 vCPUs (Intel Xeon), summing to 92 s.", "r²SCAN+rVV10 single point with band energies, 3 runs (24 atoms, 160 k-points, spin-polarised): from 30 s (bands at 23 k-points) to 39 s (bands at 50 k-points) on 16 vCPUs (Intel Xeon), summing to 1.8 min.", "Together these used 97 vCPU-minutes."]}}